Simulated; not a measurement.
{"material": "amorphous SiO₂/largely crystalline HfO₂ with an oxide layer of 75% Ge and 25% In", "family": "dipole layers between amorphous silica and largely crystalline hafnia", "design": {"dopant": "In", "codopant": "Ge", "share": 75}, "added_cations_1e14_per_cm2": {"Ge": 5.44, "In": 1.81}, "method": "Learned potentials made this structure. NEP89 quenched the two films, and PET-MAD relaxed them, and then, with every mass set to 25 u, melted the middle of the stack at 5000 K, held it at 3200 K for 4.5 ps, cooled it to 1400 K in 9 ps and then to 100 K, and relaxed it. r²SCAN at 500 eV (PAW, Γ point, dipole correction) then relaxed it for up to 12 steps, towards 0.12 eV/Å. Atoms tagged 0 stayed where the potentials put them, and those tagged 2 moved as one body. The undoped stacks' and crystalline oxides' values were calculated beforehand in the DFT code, with the same PAW files. A threshold shift is the vacuum step of a blank, which is the same stack with a layer of HfO₂, less this stack's.", "check_against_measurements": "This method missed its check: for six elements, differences between mean shifts were 0.32 V off, where 0.25 was allowed and predicting no change gives 0.44. That supports a large change's direction, and not its size. The other quantities are unchecked. No measured shift was compared for Ge. No measured shift was compared for In.", "limits": "There is no silicon channel, gate metal or fixed charge, and the layer was put at the interface by hand. The potentials have no explicit long-range electrostatics. PET-MAD's energies favour large dipoles more than r²SCAN's do, so it probably exaggerates differences between layers. The slab's free faces can set its gap. The melt's height is fixed by an assumed volume for each oxide, which the added thickness mostly repeats.", "note": "This is one small glass. Its step scatters from glass to glass by 0.6 to 1.2 V, depending on the layer, so only the mean of many is a prediction. A state's shares are as the DFT code divides it among the atoms, and another division would give other shares.", "zero_of_the_shifts": "The blank only adds HfO₂ to HfO₂, which should shift nothing, yet its vacuum step lies 0.26 ± 0.05 V from that of the stack with no layer, for an unknown cause. So the zero of these shifts is unsure by about that much, and those from the blank were mostly more negative than the measured ones. This layer's mean shift is negative from the blank and positive from the stack with no layer, so the calculation doesn't show which way it moves a threshold.", "threshold_shift_of_all_cells_V": {"mean": -0.107, "standard_error": 0.071, "cells": 124, "mean_from_the_stack_with_no_layer": 0.168}, "r2SCAN": {"vacuum_step_hafnia_less_silica_eV": -0.769, "slab_gap_eV": 3.429, "highest_filled_state_shares": {"O": 0.96, "Si": 0.0, "Hf": 0.03, "Ge": 0.01, "In": 0.0}, "lowest_empty_state_shares": {"O": 0.55, "Si": 0.05, "Hf": 0.02, "Ge": 0.06, "In": 0.31}, "threshold_shift_V": -1.053, "largest_force_left_eV_per_angstrom": 0.097, "dopants": {"Ge": {"effective_coordination_number": 4.07, "oxygen_bond_angstrom": 1.773, "share_of_its_oxygens_on_Si": 0.22, "share_of_its_oxygens_on_Hf": 0.61}, "In": {"effective_coordination_number": 3.77, "oxygen_bond_angstrom": 2.104, "share_of_its_oxygens_on_Si": 0.62, "share_of_its_oxygens_on_Hf": 0.12}}, "Si_O_Si_bridges": 43, "oxygens_on_one_Si": 10, "O_O_bonds": 0}, "structure_from_the_learned_potentials": {"cell_angstrom": [10.5, 10.5, 29.0], "elements": "O O Si O O O O O O Si Si Si Si O O Si O Si O O O Si Si O O Si O O Si O O O O Si O Si Si O O Si O O O O O O O O Si O O O Si O O O O Si Si Si Si O Si Si O O O O O Si O O Hf O O Hf O Hf Hf O O O Hf Hf O O Hf O Hf O Hf O O O Hf O Hf O O O O O Hf O O O O O O O O O O O O O O O O Hf O O Hf Hf O O O Hf O O Hf Hf O O O Hf O O Hf Hf O Hf Hf Hf O O O O O O O Ge O Ge O O In O Ge Ge O O O Ge O Ge In", "tags": "11001001010010001110111011101010100111100110100101100101011000010011101021212121212121112222221211111221222211121111211111121122221122221221212211111111111111111111111", "positions_angstrom": [[9.016, 0.539, 12.268], [4.397, 8.398, 9.839], [0.344, 5.976, 6.135], [9.718, 9.804, 5.323], [2.968, 2.05, 8.62], [4.152, 6.838, 7.821], [7.251, 0.693, 5.207], [7.859, 2.354, 13.898], [0.529, 8.757, 7.442], [6.768, 8.911, 12.36], [0.458, 9.596, 8.814], [3.5, 6.407, 6.394], [3.013, 4.644, 11.528], [6.832, 5.11, 6.685], [0.654, 3.058, 7.866], [5.507, 4.121, 6.553], [6.985, 10.469, 9.655], [9.472, 9.773, 11.411], [7.893, 5.81, 9.008], [6.113, 8.684, 7.827], [0.883, 2.352, 10.336], [4.3, 2.817, 9.219], [8.086, 5.164, 10.49], [4.323, 5.068, 5.938], [0.442, 9.561, 12.077], [1.381, 8.421, 11.392], [2.323, 8.826, 15.137], [5.189, 3.599, 8.061], [1.357, 2.005, 8.826], [5.562, 2.706, 5.681], [3.417, 4.133, 13.022], [8.28, 10.356, 7.411], [6.076, 10.332, 11.981], [6.818, 10.139, 8.094], [4.544, 0.043, 5.291], [0.158, 3.596, 11.079], [3.089, 7.382, 15.146], [5.692, 7.699, 11.894], [9.63, 9.632, 9.802], [5.759, 1.071, 5.844], [3.595, 9.379, 7.442], [3.806, 6.099, 11.372], [5.1, 1.698, 10.095], [9.48, 6.137, 7.064], [1.398, 4.583, 11.449], [8.721, 3.647, 7.415], [3.735, 7.748, 5.432], [1.542, 8.855, 9.804], [0.486, 8.895, 5.808], [9.495, 4.352, 10.244], [6.612, 4.557, 10.807], [1.92, 6.02, 6.612], [4.563, 8.34, 8.246], [7.354, 2.088, 11.324], [1.916, 9.595, 5.363], [3.685, 3.834, 10.323], [0.292, 7.362, 5.238], [4.147, 7.691, 11.256], [6.348, 0.95, 10.777], [8.717, 0.44, 5.939], [3.476, 9.358, 5.813], [0.119, 4.393, 5.656], [10.071, 3.192, 6.65], [8.516, 2.045, 12.48], [9.642, 1.796, 5.938], [0.574, 0.648, 8.438], [2.924, 8.457, 11.966], [3.366, 3.95, 15.941], [4.562, 7.329, 14.38], [8.234, 5.179, 7.552], [8.264, 8.695, 11.741], [5.866, 0.78, 7.441], [6.641, 5.908, 22.266], [8.39, 5.68, 18.156], [4.892, 7.021, 21.975], [2.912, 2.652, 17.408], [6.64, 4.535, 23.738], [4.856, 4.242, 19.63], [1.393, 3.244, 23.366], [6.714, 0.136, 20.097], [3.143, 4.535, 23.737], [10.086, 0.021, 20.061], [8.392, 8.494, 23.362], [1.585, 9.95, 19.479], [1.394, 9.75, 21.779], [10.466, 6.133, 16.535], [6.595, 1.882, 17.908], [6.657, 7.49, 16.511], [3.141, 5.908, 22.263], [3.141, 9.785, 23.738], [10.142, 0.661, 22.262], [10.142, 4.538, 23.739], [3.142, 2.094, 23.792], [6.642, 7.344, 23.791], [1.275, 4.407, 19.565], [1.393, 4.499, 21.782], [10.214, 1.81, 17.673], [5.31, 8.016, 19.168], [10.044, 5.78, 20.13], [6.824, 2.914, 16.301], [3.344, 5.667, 20.184], [8.39, 4.499, 21.783], [8.392, 3.244, 23.365], [2.882, 8.461, 20.027], [10.142, 2.096, 23.79], [3.141, 7.344, 23.788], [4.892, 1.773, 21.975], [10.142, 7.347, 23.79], [9.876, 8.227, 14.656], [8.414, 0.816, 18.248], [7.032, 8.517, 13.899], [8.39, 9.749, 21.778], [0.478, 8.738, 17.875], [3.188, 0.536, 20.181], [1.1, 3.61, 17.562], [4.802, 2.776, 18.152], [8.391, 7.024, 21.974], [1.509, 1.113, 18.281], [8.347, 8.332, 19.001], [4.723, 9.818, 19.666], [2.931, 3.344, 19.461], [3.273, 9.393, 17.93], [10.11, 6.918, 18.314], [6.641, 0.658, 22.265], [8.856, 4.981, 14.715], [10.016, 3.17, 19.503], [10.141, 9.787, 23.731], [1.393, 8.494, 23.362], [4.891, 9.746, 21.781], [1.393, 1.776, 21.975], [6.702, 6.837, 18.384], [8.422, 4.387, 19.738], [4.893, 4.497, 21.78], [6.643, 2.094, 23.791], [6.642, 9.785, 23.737], [4.892, 8.492, 23.364], [6.866, 3.135, 19.475], [8.392, 1.775, 21.974], [3.141, 0.658, 22.266], [0.5, 9.23, 15.849], [1.391, 7.024, 21.973], [3.408, 7.063, 18.647], [10.141, 5.91, 22.266], [4.893, 3.243, 23.364], [0.584, 7.069, 11.703], [6.175, 4.706, 14.329], [9.805, 3.015, 12.322], [6.692, 5.656, 20.179], [10.435, 0.557, 16.107], [1.482, 6.217, 18.64], [3.358, 7.019, 16.669], [7.522, 3.747, 14.93], [8.246, 6.016, 11.921], [8.39, 10.014, 19.637], [5.034, 5.634, 18.214], [2.232, 6.251, 14.36], [9.642, 6.885, 13.19], [5.16, 9.761, 15.399], [4.093, 10.286, 16.653], [2.557, 4.518, 14.553], [9.326, 3.228, 16.524], [0.889, 3.97, 14.626], [5.4, 0.219, 17.864], [5.877, 8.193, 15.173], [3.244, 1.156, 16.126], [10.246, 4.546, 15.843], [6.122, 5.497, 12.525]]}, "structure_after_r2SCAN": {"cell_angstrom": [10.5, 10.5, 29.0], "elements": "O O Si O O O O O O Si Si Si Si O O Si O Si O O O Si Si O O Si O O Si O O O O Si O Si Si O O Si O O O O O O O O Si O O O Si O O O O Si Si Si Si O Si Si O O O O O Si O O Hf O O Hf O Hf Hf O O O Hf Hf O O Hf O Hf O Hf O O O Hf O Hf O O O O O Hf O O O O O O O O O O O O O O O O Hf O O Hf Hf O O O Hf O O Hf Hf O O O Hf O O Hf Hf O Hf Hf Hf O O O O O O O Ge O Ge O O In O Ge Ge O O O Ge O Ge In", "tags": "11001001010010001110111011101010100111100110100101100101011000010011101021212121212121112222221211111221222211121111211111121122221122221221212211111111111111111111111", "positions_angstrom": [[9.088, 0.626, 12.35], [4.344, 8.461, 9.816], [0.344, 5.976, 6.135], [9.718, 9.804, 5.323], [2.986, 2.04, 8.618], [4.152, 6.838, 7.821], [7.251, 0.693, 5.207], [7.76, 2.616, 13.656], [0.529, 8.757, 7.442], [6.817, 9.023, 12.324], [0.458, 9.596, 8.814], [3.5, 6.407, 6.394], [3.092, 4.699, 11.496], [6.832, 5.11, 6.685], [0.654, 3.058, 7.866], [5.507, 4.121, 6.553], [6.931, 10.43, 9.654], [9.513, 9.872, 11.434], [7.897, 5.818, 9.0], [6.113, 8.684, 7.827], [0.937, 2.42, 10.318], [4.309, 2.828, 9.216], [8.151, 5.234, 10.506], [4.323, 5.068, 5.938], [0.494, 9.645, 12.061], [1.359, 8.426, 11.425], [2.374, 8.868, 14.953], [5.189, 3.599, 8.061], [1.37, 2.006, 8.819], [5.562, 2.706, 5.681], [3.534, 4.168, 12.967], [8.28, 10.356, 7.411], [6.141, 10.476, 12.02], [6.818, 10.139, 8.094], [4.544, 0.043, 5.291], [0.238, 3.688, 11.052], [3.159, 7.448, 15.016], [5.722, 7.851, 11.81], [9.652, 9.724, 9.816], [5.759, 1.071, 5.844], [3.595, 9.379, 7.442], [3.93, 6.149, 11.362], [5.128, 1.757, 10.123], [9.48, 6.137, 7.064], [1.481, 4.669, 11.425], [8.721, 3.647, 7.415], [3.735, 7.748, 5.432], [1.493, 8.789, 9.807], [0.486, 8.895, 5.808], [9.585, 4.471, 10.231], [6.711, 4.553, 10.852], [1.92, 6.02, 6.612], [4.563, 8.34, 8.246], [7.549, 2.084, 11.091], [1.916, 9.595, 5.363], [3.707, 3.902, 10.26], [0.292, 7.362, 5.238], [4.162, 7.771, 11.244], [6.404, 1.002, 10.745], [8.717, 0.44, 5.939], [3.476, 9.358, 5.813], [0.119, 4.393, 5.656], [10.071, 3.192, 6.65], [8.576, 2.146, 12.368], [9.642, 1.796, 5.938], [0.574, 0.648, 8.438], [2.918, 8.472, 11.961], [3.592, 4.098, 15.864], [4.617, 7.353, 14.217], [8.234, 5.179, 7.552], [8.282, 8.827, 11.682], [5.866, 0.78, 7.441], [6.886, 6.034, 22.128], [8.624, 5.83, 18.045], [5.137, 7.147, 21.837], [3.128, 2.767, 17.293], [6.884, 4.66, 23.6], [5.097, 4.365, 19.492], [1.638, 3.37, 23.228], [6.939, 0.252, 19.99], [3.388, 4.661, 23.599], [10.315, 0.196, 19.869], [8.637, 8.62, 23.224], [1.847, 10.078, 19.345], [1.64, 9.875, 21.641], [10.681, 6.185, 16.429], [6.832, 2.066, 17.705], [6.786, 7.542, 16.398], [3.386, 6.034, 22.126], [3.386, 9.91, 23.6], [10.387, 0.787, 22.124], [10.387, 4.663, 23.601], [3.387, 2.22, 23.655], [6.887, 7.47, 23.653], [1.517, 4.558, 19.461], [1.638, 4.624, 21.644], [10.412, 1.869, 17.674], [5.538, 8.148, 19.045], [10.282, 5.928, 19.994], [6.945, 3.126, 16.108], [3.573, 5.789, 20.051], [8.635, 4.625, 21.645], [8.637, 3.37, 23.228], [3.114, 8.587, 19.89], [10.387, 2.222, 23.652], [3.386, 7.469, 23.651], [5.137, 1.898, 21.838], [10.387, 7.473, 23.652], [9.891, 8.327, 14.703], [8.581, 0.922, 18.131], [7.108, 8.514, 13.821], [8.635, 9.874, 21.64], [0.697, 8.87, 17.743], [3.441, 0.67, 20.042], [1.286, 3.75, 17.414], [5.025, 2.859, 18.045], [8.636, 7.149, 21.836], [1.768, 1.258, 18.16], [8.56, 8.472, 18.864], [4.98, 9.96, 19.526], [3.155, 3.491, 19.309], [3.515, 9.557, 17.813], [10.351, 7.043, 18.169], [6.886, 0.784, 22.128], [9.118, 5.002, 14.667], [10.285, 3.31, 19.457], [10.386, 9.913, 23.594], [1.638, 8.62, 23.224], [5.136, 9.872, 21.643], [1.638, 1.901, 21.837], [6.937, 6.968, 18.281], [8.672, 4.516, 19.6], [5.138, 4.622, 21.642], [6.888, 2.22, 23.654], [6.887, 9.911, 23.599], [5.137, 8.618, 23.226], [7.12, 3.281, 19.29], [8.636, 1.901, 21.836], [3.386, 0.784, 22.128], [0.618, 9.38, 15.734], [1.636, 7.15, 21.836], [3.644, 7.187, 18.516], [10.386, 6.035, 22.128], [5.138, 3.369, 23.226], [0.565, 7.112, 11.848], [6.394, 5.149, 14.304], [9.887, 3.095, 12.284], [6.924, 5.773, 20.043], [10.604, 0.719, 16.041], [1.717, 6.352, 18.516], [3.542, 7.173, 16.534], [7.613, 3.986, 14.758], [8.284, 6.144, 11.888], [8.602, 10.143, 19.513], [5.258, 5.755, 18.09], [2.296, 6.274, 14.3], [9.652, 6.818, 13.362], [5.241, 9.748, 15.243], [4.35, 10.435, 16.537], [2.687, 4.561, 14.499], [9.447, 3.32, 16.658], [1.066, 3.907, 14.629], [5.695, 0.345, 17.689], [5.937, 8.164, 15.068], [3.51, 1.302, 15.99], [10.497, 4.517, 15.915], [6.114, 5.679, 12.423]]}, "run_times": ["melt and quench of 2 cells with the learned potential PET-MAD, 64 runs (167 atoms): 2,345 to 8,513 s each on 4 vCPUs (AMD EPYC, Intel Xeon).", "r²SCAN relaxation, 126 runs (167 atoms): 116 to 744 s each on 16 vCPUs (AMD EPYC, Intel Xeon).", "HSE06 single point, 4 runs (167 atoms): 436 to 985 s each on 16 vCPUs (AMD EPYC, Intel Xeon).", "r²SCAN relaxation (167 atoms): 988 s on 16 vCPUs (Intel Xeon)."]}